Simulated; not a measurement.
{"formula": "GaV4S8", "space_group": "F-43m", "property": "Bader charges", "method": {"name": "r²SCAN, with Bader's analysis of the density", "program": "our DFT code", "known_error": "In our tests on over 100 crystals, our DFT code's and VASP's mean charges of an element differed by 0.01 e in the median, and by about 0.3 e at most, in perchlorates, where our DFT code's match a calculation with all the electrons."}, "notes": ["Sites are numbered by element in the order of the structure's list, and are given only where an element's atoms differ by 0.05 e or more.", "A Bader charge is not an oxidation state: in a salt it's usually smaller, and in an alloy it also counts how the atoms share the space.", "Our own script averages the atoms' charges, and gives any maximum of the density on a bond between two like atoms of a non-metal or metalloid to those atoms.", "Electrons between the atoms, as in an electride, count as an atom's unless the density has a maximum there.", "The remaining notes are on the crystal's structure and ground state.", "Without a U, r²SCAN can turn an insulating sulfide or selenide with moments into a metal, as r²SCAN did GaV₄S₈ in our tests, though most such metals had no gap in HSE06 either.", "r²SCAN can give a metal moments that are too large, or that the real one lacks, and can choose the wrong order."], "caution": "The crystal's structure or ground state is in some doubt; see the notes after the results.", "values": {"mean_charges_e": {"Ga": 1.3, "V": 1.5, "S": -0.91}, "charges_of_unlike_sites_e": {"S1": -0.95, "S2": -0.88}, "mean_basin_volumes_Å3": {"Ga": 12.5, "V": 9.2, "S": 22.4}}, "structure": {"cell": {"a": 9.702}, "sites": [["Ga", "4a", 0, 0, 0], ["V", "16e", 0.3938, 0.3938, 0.3938], ["S", "16e", 0.1357, 0.1357, 0.1357], ["S", "16e", 0.6284, 0.6284, 0.6284]], "relaxed_in": "r²SCAN", "starting_structure": "a measured one from the Crystallography Open Database"}, "ground_state": {"method": "r²SCAN", "program": "our DFT code", "energy_above_hull_meV_per_atom": 0, "magnetic_order": "ferromagnetic"}, "notes_on_the_results": {"notes": ["The remaining notes are on the crystal's structure and ground state.", "The V ions lie on a symmetry axis and, by a rough count from the net moment, may have their d level partly filled, and no run started from a Jahn–Teller distortion that alternates from ion to ion. So r²SCAN could have missed a gap that needs such a distortion, or an order of the orbitals or charges."]}, "run_times": {"this_property": ["Our DFT code, r²SCAN single point with Bader charges (13 atoms, 432 k-points, spin-polarised): 38 s on 4 vCPUs (AMD EPYC)."]}}